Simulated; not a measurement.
{"formula": "Ca5Sb4", "space_group": "Cmce", "property": "Mössbauer parameters", "of": {"nucleus": "121Sb"}, "method": {"name": "r²SCAN+rVV10", "program": "dft", "known_error": "In our tests its isomer shifts missed 16 measured ones by 0.5 mm/s on average, and its quadrupole couplings missed 83 measured ones of various elements, three of them Sb's, by 10% in the median."}, "notes": ["The parameters are for atoms at rest. Velocities are for the γ ray of 37.13 keV. The coupling is eQVzz, for the ground level's tabulated quadrupole moment Q of −543 mb (Stone, IAEA, INDC(NDS)-0833, 2021). A site's number counts its element's sites in the structure's order.", "The isomer shift is against InSb, from the density at the nucleus by a straight line that is fitted to the measured shifts of 16 sites. In our tests that line put InSb itself at +0.47 mm/s, and not at zero. How well it ranks similar crystals hasn't been tested.", "Spin–orbit coupling is left out, which can move the gradients at and beside Sb. In our tests it moved some heavy elements' by next to nothing, and Bi's in Bi₂Se₃ by over half.", "Where the asymmetry is near 1, the signs and Vzz's axis say little."], "caution": "The crystal's structure or ground state is in some doubt; see the notes after the results.", "structure": {"cell": {"a": 16.181, "b": 8.196, "c": 8.212}, "sites": [["Ca", "4a", 0, 0, 0], ["Ca", "16g", 0.1463, 0.1685, 0.3352], ["Sb", "8d", 0.1986, 0, 0], ["Sb", "8f", 0, 0.1233, 0.6235]], "relaxed_in": "r²SCAN+rVV10", "starting_structure": "a guess, made by putting other elements into another crystal's structure, and relaxing or resizing it with learned potentials"}, "values": {"sites": {"Sb1": {"isomer_shift_mm_per_s": 1.51, "quadrupole_coupling_mm_per_s": 0.72, "Vzz_1e21_V_per_m2": -1.64, "asymmetry": 0.93, "Vzz_axis": "at 21° to its shortest bond (to Ca)"}, "Sb2": {"isomer_shift_mm_per_s": 0.76, "quadrupole_coupling_mm_per_s": -20.02, "Vzz_1e21_V_per_m2": 45.7, "asymmetry": 0.03, "Vzz_axis": "towards a neighbouring Sb"}}, "mean_isomer_shift_mm_per_s": 1.14}, "ground_state": {"method": "r²SCAN+rVV10", "program": "dft", "energy_above_hull_meV_per_atom": 0, "magnetic_order": "none"}, "notes_on_the_results": {"notes": ["By Löwdin's projections, Sb1's valence shell holds 1.57 s and 4.27 p electrons, of which the p orbital along the axis of Vzz holds 1.43 electrons, and the two across it 1.42 each on average; Sb2's valence shell holds 1.60 s and 3.96 p electrons, of which the p orbital along the axis of Vzz holds 0.97 electrons, and the two across it 1.50 each on average. These counts move charge from anions to cations, so they compare only between sites with like neighbours, and to about 0.03 electron. In our tests such counts followed large changes of a gradient, but not always those of about 10%. In a few test crystals an s electron was worth about −19 mm/s of shift, and a p electron +1.", "The remaining notes are on the crystal's structure and ground state.", "In r²SCAN+rVV10, a gap as narrow as this crystal's is often half the real one, or less."]}, "run_times": {"this_property": ["r²SCAN+rVV10 single point with electric field gradients (18 atoms, 90 k-points): 17 s on 16 vCPUs (AMD EPYC).", "r²SCAN+rVV10 single point (18 atoms, 90 k-points): 21 s on 16 vCPUs (AMD EPYC).", "Together these used 10 vCPU-minutes."]}}